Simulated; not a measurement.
{"formula": "Au2Zn2Al", "space_group": "Pmmn", "property": "Bader charges", "method": {"name": "r²SCAN, with Bader's analysis of the density", "program": "our DFT code", "known_error": "In our tests on over 100 crystals, our DFT code's and VASP's mean charges of an element differed by 0.01 e in the median, and by about 0.3 e at most, in perchlorates, where our DFT code's match a calculation with all the electrons."}, "notes": ["Sites are numbered by element in the order of the structure's list, and are given only where an element's atoms differ by 0.05 e or more.", "A Bader charge is not an oxidation state: in a salt it's usually smaller, and in an alloy it also counts how the atoms share the space.", "Our own script averages the atoms' charges, and gives any maximum of the density on a bond between two like atoms of a non-metal or metalloid to those atoms.", "Electrons between the atoms, as in an electride, count as an atom's unless the density has a maximum there.", "The values leave out spin–orbit coupling."], "caution": "The crystal's structure or ground state is in some doubt; see the notes after the results.", "values": {"mean_charges_e": {"Au": -1.4, "Zn": 0.5, "Al": 1.81}, "charges_of_unlike_sites_e": {"Au1": -1.26, "Au2": -1.55, "Zn1": 0.47, "Zn2": 0.53}, "mean_basin_volumes_Å3": {"Au": 25.2, "Zn": 14.0, "Al": 8.0}}, "structure": {"origin_choice": 2, "cell": {"a": 4.349, "b": 4.358, "c": 9.111}, "sites": [["Au", "2a", 0.25, 0.25, 0.0226], ["Au", "2a", 0.25, 0.25, 0.6611], ["Zn", "2b", 0.25, 0.75, 0.501], ["Zn", "2b", 0.25, 0.75, 0.8127], ["Al", "2b", 0.25, 0.75, 0.1838]], "relaxed_in": "r²SCAN", "starting_structure": "a calculated one from the Alexandria database"}, "ground_state": {"method": "r²SCAN", "program": "our DFT code", "energy_above_hull_meV_per_atom": 51, "magnetic_order": "none"}, "notes_on_the_results": {"notes": ["The remaining notes are on the crystal's structure and ground state.", "The crystal lies 51 meV per atom above another structure of this formula, one from our own calculations in space group P2_1/m."]}, "run_times": {"this_property": ["Our DFT code, r²SCAN single point with Bader charges (10 atoms, 512 k-points): 43 s on 4 vCPUs (Intel Xeon)."]}}